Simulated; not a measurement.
{"material": "Al0.75Sc0.25N with C on 4.17% of the anion sites and O on 4.17% of the anion sites, stress-free", "series": ["Wurtzites with 2 C on anion sites and 2 O on anion sites, in a cell of 48 formula units, stress-free: the host changes", "Al0.75Sc0.25N with n C on anion sites and n O on anion sites, in a cell of 48 formula units, stress-free: the number n changes"], "method": "Plane-wave PAW DFT in our DFT code, with static nuclei, in a neutral periodic cell of 48 formula units, Al36Sc12C2N44O2. Structures were searched with the learned potential PET-MAD, which also proposed the steps, and relaxed on r²SCAN+rVV10's forces at the k-point (¼, ¼, ¼). Values in r²SCAN, PBEsol and LDA are each relaxed again in that functional, on its own lattice, and HSE06's are single points on the r²SCAN+rVV10 structures. Energies, gaps and charges are taken on four k-points that include Γ, after a search for lower electronic states, which also tries spin in the main method, and in the others if the gap is narrow. A gap is between the last filled and the first empty level there, a defect's included. The smooth cutoff is centred at 570 eV, or 510 eV in HSE06. The cell's size and c/a are free, and it keeps its hexagonal shape. The cations are in one fixed quasi-random arrangement. Coordinations are Hoppe's effective ones, with their weighted bond lengths. The dopants' and vacancies' sites aren't searched again in the reversed state, so it can differ in energy. Uniform reversal is a climbing elastic band on which the columns of atoms along c are held in step. The atoms are otherwise free. A barrier is its top over the starting state. That top wasn't tested for a second unstable direction, so a lower way may lie beside it. The polarisation is half the charge that a reversal moves along c, by Berry phases. Those phases, and the images' and the reversed state's energies, are at (¼, ¼, ¼). The steepest slope is the field along c at which the band's own path would run downhill throughout. Nothing is relaxed in a field, so it only estimates the intrinsic coercive field. Real films switch by nuclei and moving walls, at lower fields. The free path holds no atoms, and its barrier depends on the cell's size. It was searched with PET-MAD, on which its way between the saddles rests. The other methods have only the saddle that is highest in the main one.", "known_errors": ["The checks against measurements give mean differences, for r²SCAN+rVV10 unless another method is named. Our marks were set beforehand. A value's is in brackets, and changes between compositions or stresses have to be within 50% of their size, with 80% going the right way.", "The polarisation, against the remanent one of AlScN, AlBN, AlYN, AlGdN, GaScN and ZnMgO films: 7% off on 15 values (mark 10%); the changes are 37% off; 6 of 6 go the right way. This met our marks.", "The steepest slope of a uniform reversal's energy against its polarisation, in stress-free cells, against alloy films' coercive fields: 4.0 times as large on 9 values (mark 50%). This missed our marks. In clamped AlScN it's 6 times. Films switch by nuclei and moving walls.", "That slope's relative changes, against those of coercive fields: the changes are 39% off; 12 of 14 go the right way. This met our marks.", "Barriers have no measured values. Other dopants weren't checked, nor the effects of vacancies.", "VASP's r²SCAN+rVV10 differs by 1% on 6 barriers (of 228 meV per formula unit on average).", "In undoped crystals, on 24 barriers (of 409 meV per formula unit on average), the differences from the RPA are 3% for r²SCAN+rVV10, 4% for r²SCAN, 8% for PBEsol, 4% for LDA and 2% for HSE06.", "The free path is searched twice, the second time harder, and the lower sound one is kept. ", "Our DFT code warns that the Berry phases' mesh is coarse, but 2×2×4 k-points changed 7 polarisations by 0.2% at most.", "Another quasi-random arrangement of the dopants changed 12 uniform barriers by 4% on average, and 19 meV per formula unit at most."], "starting_state": {"r²SCAN+rVV10": {"a_A": 3.237, "c_A": 4.949, "c_over_a": 1.529, "mean_u": 0.3967, "least_and_most_buckling_of_a_column_A": [0.2, 0.6], "volume_per_cation_site_A3": 22.45, "by_element": {"Al": {"coordination": 4.0, "bond_A": 1.902, "bader_charge_e": 2.49}, "Sc": {"coordination": 4.0, "bond_A": 2.087, "bader_charge_e": 1.89}, "N": {"coordination": 3.8, "bond_A": 1.925, "bader_charge_e": -2.36}, "O": {"coordination": 3.7, "bond_A": 1.958, "bader_charge_e": -1.63}, "C": {"coordination": 3.9, "bond_A": 2.028, "bader_charge_e": -2.72}}}, "gap_eV": {"r²SCAN+rVV10": 2.93, "HSE06": 3.72}}, "uniform_reversal": {"by the layered hexagonal structure": {"motion": "Each buckled layer flattens, and buckles the other way.", "barrier_meV_per_formula_unit": {"r²SCAN+rVV10": 114.1, "r²SCAN": 123.2, "PBEsol": 81.5, "LDA": 76.1, "HSE06": 112.0}, "polarisation_uC_per_cm2": {"r²SCAN+rVV10": 109.8, "r²SCAN": 110.3, "PBEsol": 108.0, "LDA": 108.7}, "steepest_slope_as_a_field_there_and_back_MV_per_cm": {"r²SCAN+rVV10": [15.3, 15.6], "r²SCAN": [16.3, 16.6], "PBEsol": [11.6, 12.0], "LDA": [11.2, 11.6]}, "reversed_state's_energy_meV_per_formula_unit": {"r²SCAN+rVV10": 4.0, "r²SCAN": 3.9, "PBEsol": 3.4, "LDA": 3.6}, "r²SCAN+rVV10": {"anions'_mean_travel_against_the_cations_A": 1.026, "effective_charge_of_an_anion_over_that_travel_e": -3.0, "images": {"charge_switched_uC_per_cm2": [0.0, 7.6, 18.1, 33.1, 54.5, 83.9, 128.0, 150.7, 172.1, 189.5, 202.5, 212.2, 219.5], "energy_meV_per_formula_unit": [0.0, 7.2, 27.9, 59.2, 91.5, 109.5, 113.6, 108.4, 88.2, 58.4, 30.2, 10.9, 4.0], "largest_force_left_eV_per_A": 0.06}}, "top": {"r²SCAN+rVV10": {"a_A": 3.378, "c_A": 4.329, "c_over_a": 1.282, "mean_u": 0.5162, "least_and_most_buckling_of_a_column_A": [-0.08, -0.03], "volume_per_cation_site_A3": 21.38, "by_element": {"Al": {"coordination": 4.3, "bond_A": 1.952, "bader_charge_e": 2.51}, "Sc": {"coordination": 4.8, "bond_A": 2.112, "bader_charge_e": 1.88}, "N": {"coordination": 4.3, "bond_A": 1.981, "bader_charge_e": -2.37}, "O": {"coordination": 3.3, "bond_A": 1.956, "bader_charge_e": -1.6}, "C": {"coordination": 4.7, "bond_A": 2.043, "bader_charge_e": -2.68}}}, "gap_eV": {"r²SCAN+rVV10": 1.94, "HSE06": 2.79}}}}, "lowest_free_path_found": {"search": "PET-MAD relaxed 10 paths, towards 1 reversed state. The one that was kept, by its r²SCAN+rVV10 top, began as the route by the layered hexagonal structure, taken by single columns. It has 20 high summits in PET-MAD, of which r²SCAN+rVV10 refined 1.", "barrier_meV_per_formula_unit": {"r²SCAN+rVV10": 63.6, "r²SCAN": 61.9, "PBEsol": 60.5, "LDA": 61.7, "HSE06": 60.8}, "r²SCAN+rVV10": {"barrier_eV_per_cell": 3.05, "barrier_over_the_lowest_uniform_one": 0.56, "columns_at_the_top": {"under a fifth of the way": 8, "on their way": 2, "over four fifths of the way": 14}}, "top": {"r²SCAN+rVV10": {"a_A": 3.258, "c_A": 4.927, "c_over_a": 1.513, "mean_u": 0.5276, "least_and_most_buckling_of_a_column_A": [-0.58, 0.58], "volume_per_cation_site_A3": 22.64, "by_element": {"Al": {"coordination": 3.9, "bond_A": 1.897, "bader_charge_e": 2.5}, "Sc": {"coordination": 4.1, "bond_A": 2.096, "bader_charge_e": 1.89}, "N": {"coordination": 3.8, "bond_A": 1.924, "bader_charge_e": -2.36}, "O": {"coordination": 3.6, "bond_A": 1.933, "bader_charge_e": -1.63}, "C": {"coordination": 3.7, "bond_A": 2.007, "bader_charge_e": -2.73}}}, "gap_eV": {"r²SCAN+rVV10": 2.88, "HSE06": 3.7}}}, "changes": {"from": "AlN with Sc on 25% of the cation sites, stress-free", "the barrier to uniform reversal by the layered hexagonal structure, in meV per formula unit": {"r²SCAN+rVV10": -3.3, "r²SCAN": -3.6, "PBEsol": -3.9, "LDA": -3.7, "HSE06": -3.3, "methods_agree_on_the_sign": "yes"}, "the barrier on the lowest free path found, in meV per formula unit": {"r²SCAN+rVV10": -11.6, "r²SCAN": -11.3, "PBEsol": -10.9, "LDA": -11.7, "HSE06": -11.5, "methods_agree_on_the_sign": "yes"}, "the polarisation that reverses by the layered hexagonal structure, in μC/cm²": {"r²SCAN+rVV10": -7.1, "r²SCAN": -7.0, "PBEsol": -7.6, "LDA": -7.9, "methods_agree_on_the_sign": "yes"}}, "r²SCAN+rVV10_structure_at_the_top_by_the_layered_hexagonal_structure": {"cell_A": [[10.133, 0.0, 0.0], [0.0, 11.7, 0.0], [0.0, 0.0, 8.657]], "fractional_positions": {"Al": "0.9944 0.0061 0.9705; 0.1573 0.2539 0.9728; 0.9988 0.1650 0.2207; 0.1627 0.4154 0.2165; 0.9929 0.0040 0.4682; 0.1580 0.2515 0.4661; 0.9960 0.1675 0.7186; 0.1557 0.4156 0.7217; 0.9972 0.4988 0.9668; 0.9973 0.6665 0.2244; 0.1577 0.9202 0.2417; 0.9975 0.5002 0.4720; 0.1575 0.7497 0.4668; 0.9941 0.6653 0.7147; 0.1559 0.9171 0.6979; 0.3273 0.1697 0.2208; 0.5010 0.4144 0.2197; 0.5051 0.2481 0.4658; 0.3313 0.4973 0.9708; 0.5077 0.7463 0.9467; 0.5042 0.9214 0.2211; 0.5073 0.7519 0.4927; 0.5076 0.9168 0.7188; 0.8369 0.2503 0.9655; 0.6722 0.1623 0.2278; 0.6742 0.9976 0.4692; 0.8345 0.2480 0.4740; 0.6735 0.1633 0.7131; 0.8371 0.4165 0.7174; 0.6720 0.5035 0.9675; 0.8354 0.7485 0.9649; 0.8405 0.9159 0.2233; 0.6714 0.4997 0.4717; 0.8374 0.7526 0.4738; 0.6781 0.6681 0.7152; 0.8391 0.9163 0.7159", "Sc": "0.1537 0.7522 0.9739; 0.3286 0.9964 0.9766; 0.5057 0.2501 0.9791; 0.3374 0.9966 0.4686; 0.3263 0.1702 0.7204; 0.5071 0.4170 0.7217; 0.3346 0.6722 0.2236; 0.3292 0.4917 0.4684; 0.3275 0.6700 0.7183; 0.6761 0.9957 0.9719; 0.8358 0.4124 0.2230; 0.6710 0.6705 0.2248", "N": "0.9977 0.0033 0.2265; 0.1590 0.2512 0.2264; 0.9983 0.1647 0.4791; 0.1488 0.4103 0.4780; 0.9991 0.0038 0.7305; 0.1481 0.2560 0.7309; 0.9968 0.1677 0.9781; 0.1601 0.4180 0.9790; 0.0087 0.5065 0.2300; 0.1508 0.7579 0.2274; 0.9960 0.6643 0.4790; 0.1465 0.9139 0.4758; 0.9975 0.5024 0.7269; 0.1462 0.7585 0.7276; 0.9855 0.6576 0.9786; 0.5032 0.2470 0.2332; 0.3298 0.1812 0.4738; 0.5151 0.4109 0.4738; 0.3282 0.9850 0.7255; 0.5137 0.2411 0.7250; 0.3198 0.1750 0.9815; 0.5051 0.4280 0.9821; 0.3316 0.4875 0.2193; 0.5190 0.9122 0.4838; 0.3201 0.4907 0.7354; 0.5177 0.7528 0.7251; 0.3436 0.6663 0.9770; 0.5042 0.9035 0.9752; 0.6729 0.9960 0.2341; 0.8356 0.2382 0.2351; 0.6699 0.1627 0.4746; 0.8342 0.4155 0.4837; 0.6749 0.9997 0.7225; 0.8331 0.2497 0.7223; 0.6829 0.1688 0.9844; 0.8348 0.4140 0.9709; 0.6594 0.4972 0.2290; 0.8447 0.7562 0.2339; 0.6721 0.6670 0.4819; 0.8373 0.9169 0.4792; 0.6830 0.5081 0.7286; 0.8363 0.7530 0.7232; 0.6710 0.6686 0.9734; 0.8502 0.9074 0.9784", "O": "0.1453 0.9257 0.9815; 0.5074 0.7665 0.2330", "C": "0.3308 0.9971 0.2261; 0.3341 0.6764 0.4749"}}, "run_times": ["one route's r²SCAN+rVV10 relaxations and elastic bands in our DFT code, with starts and steps from PET-MAD (96 atoms): 683 s on 8 vCPUs (AMD EPYC 9755).", "a search for paths with PET-MAD, and its r²SCAN+rVV10 saddles in our DFT code, 2 runs (96 atoms): 2,587 to 6,813 s each on 16 vCPUs (AMD EPYC 9755).", "r²SCAN+rVV10 single points in our DFT code, with a search for lower electronic states and Bader charges (96 atoms): 584 s on 8 vCPUs (AMD EPYC 9755).", "the phases, bands and saddle relaxed again in r²SCAN, in our DFT code, with steps from PET-MAD (96 atoms): 459 s on 8 vCPUs (AMD EPYC 9755).", "r²SCAN single points in our DFT code, with a search for lower electronic states (96 atoms): 356 s on 8 vCPUs (AMD EPYC 9755).", "the phases, bands and saddle relaxed again in PBEsol, in our DFT code, with steps from PET-MAD (96 atoms): 363 s on 8 vCPUs (AMD EPYC 9755).", "PBEsol single points in our DFT code, with a search for lower electronic states (96 atoms): 85 s on 8 vCPUs (AMD EPYC 9755).", "the phases, bands and saddle relaxed again in LDA, in our DFT code, with steps from PET-MAD (96 atoms): 449 s on 8 vCPUs (AMD EPYC 9755).", "LDA single points in our DFT code, with a search for lower electronic states (96 atoms): 62 s on 8 vCPUs (AMD EPYC 9755).", "HSE06 single points in our DFT code, with a search for lower electronic states (96 atoms): 37 s on one H100.", "r²SCAN+rVV10 single points in our DFT code, with a search for lower electronic states and Berry phases (96 atoms): 422 s on 8 vCPUs (AMD EPYC 9755).", "r²SCAN single points in our DFT code, with a search for lower electronic states and Berry phases (96 atoms): 423 s on 8 vCPUs (AMD EPYC 9755).", "PBEsol single points in our DFT code, with a search for lower electronic states and Berry phases (96 atoms): 99 s on 8 vCPUs (AMD EPYC 9755).", "LDA single points in our DFT code, with a search for lower electronic states and Berry phases (96 atoms): 89 s on 8 vCPUs (AMD EPYC 9755)."]}